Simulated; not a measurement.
{"formula": "Eu2CuGe4O12", "space_group": "P-1", "property": "Mössbauer parameters", "of": {"nucleus": "151Eu"}, "method": {"name": "r²SCAN", "program": "dft", "known_error": "In our tests its isomer shifts missed 26 measured ones by 1.3 mm/s on average, of a range of 14."}, "notes": ["The parameters are for atoms at rest. Velocities are for the γ ray of 21.54 keV. They are calculated without the U, on the structure and in the magnetic order that r²SCAN+U gave. The coupling is eQVzz, for the ground level's tabulated quadrupole moment Q of +903 mb (Stone, IAEA, INDC(NDS)-0833, 2021).", "The isomer shift is against EuF₃, from the density at the nucleus by a straight line that is fitted to the measured shifts of 26 sites. It spreads the shifts of Eu(II) about half as widely again as they are measured. For Eu(III) it has held only in oxides and a fluoride. Beside Cl and Br, r²SCAN left that ion partly divalent, and its shift 4 mm/s too low. We haven't compared this nucleus's calculated couplings with measured ones.", "Spin–orbit coupling is left out, which can move the gradients at and beside Eu. In our tests it moved some heavy elements' by next to nothing, and Bi's in Bi₂Se₃ by over half.", "The gradients are those of the magnetic state, whose order, uneven filling of the orbitals or slight distortion can give a site a gradient or an asymmetry that the structure's symmetry forbids.", "The line was fitted to shifts from −13.6 to +0.8 mm/s, so one outside that range may be further off.", "The remaining notes are on the crystal's structure and ground state.", "r²SCAN puts Eu's filled 4f levels too high, which narrows the gap of a compound of divalent Eu or closes it, and its volume can be 5% too small. It also binds trivalent Eu too weakly, by about 0.6 eV for each Eu atom beyond its usual error, in our test against measurement.", "Beside the open 4f shell of trivalent Ce, Eu or Yb, the gap in r²SCAN+U usually opens at the 4f levels, and was 4 to 8 times too narrow in our tests on five oxides.", "r²SCAN+U can choose the wrong magnetic order, or give one to a crystal that really has none."], "caution": "The crystal's structure or ground state is in some doubt; see the notes after the results.", "structure": {"cell": {"a": 4.889, "b": 7.329, "c": 8.123, "alpha": 66.18, "beta": 86.34, "gamma": 76.67}, "sites": [["Eu", "2i", 0.0445, 0.7712, 0.4482], ["Cu", "1a", 0, 0, 0], ["Ge", "2i", 0.4186, 0.3851, 0.7995], ["Ge", "2i", 0.4547, 0.1747, 0.2161], ["O", "2i", 0.2175, 0.4219, 0.6162], ["O", "2i", 0.2281, 0.0691, 0.3826], ["O", "2i", 0.2534, 0.7751, 0.1867], ["O", "2i", 0.2495, 0.9985, 0.8026], ["O", "2i", 0.259, 0.3066, 0.0093], ["O", "2i", 0.4292, 0.6493, 0.7208]], "relaxed_in": "r²SCAN+U (U = 3 eV on Cu)", "starting_structure": "a calculated one from the Alexandria database"}, "values": {"sites": {"Eu": {"isomer_shift_mm_per_s": 1.9, "quadrupole_coupling_mm_per_s": null}}}, "ground_state": {"method": "r²SCAN+U", "program": "dft", "energy_above_hull_meV_per_atom": 29, "magnetic_order": "ferromagnetic", "kind_of_order_is_decided_in_this_method": false}, "notes_on_the_results": {"notes": ["At Eu the calculation gives a quadrupole coupling eQVzz of +19.93 mm/s, from Vzz = +15.9 at 58° to its shortest bond (to O) and η = 0.68, with Vzz in 10²¹ V/m².", "No quadrupole coupling is given as a value, since the f shell isn't half full, and this calculation can't be relied on for which of its orbitals are filled.", "No hyperfine field is given, since in our tests at Eu and Gd its contact part was 3 to 8 times the whole measured field.", "The remaining notes are on the crystal's structure and ground state.", "Its Eu has a moment of about 6 μB, which marks it as trivalent, or nearly so. The real trivalent ion has no moment in its ground state, since its orbital moment, which is left out here, cancels its spin. r²SCAN+U also puts its one empty majority-spin 4f level at or just above the Fermi level, which closes any real gap or makes it far too narrow.", "The magnetic order is undecided, since the lowest states are too close to rank with confidence.", "The gap depends on the order: in r²SCAN+U and on the same k-points, another state, with opposed spins and no net moment, has a gap that is 0.14 eV wider.", "The electrons with a U may settle in several states, and this is the lowest that a search found in this cell."]}, "run_times": {"this_property": ["r²SCAN single point, 2 runs (19 atoms, spin-polarised): 66 s (45 k-points) and 4.2 min (160 k-points) on 16 vCPUs (Intel Xeon).", "r²SCAN single point with electric field gradients (19 atoms, 160 k-points, spin-polarised): 2.8 min on 16 vCPUs (Intel Xeon).", "Together these used 2.1 vCPU-hours."]}}